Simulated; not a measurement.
{"formula": "NpO2(SeO3)", "space_group": "P2_1/m", "property": "Mössbauer parameters", "of": {"nucleus": "237Np"}, "method": {"name": "r²SCAN+rVV10", "program": "dft", "known_error": "In our tests its isomer shifts missed 6 measured ones by 6 mm/s on average, of a range of 92."}, "notes": ["The parameters are for atoms at rest. They are calculated with harder PAW data than usual. Velocities are for the γ ray of 59.54 keV. The coupling is eQVzz, for the ground level's tabulated quadrupole moment Q of +3886 mb (Stone, IAEA, INDC(NDS)-0833, 2021).", "The isomer shift is against NpAl₂, from the density at the nucleus by a straight line that is fitted to the measured shifts of 6 sites. So few sites, of which only one is in a metal, make the known error itself unsure. The one of Np(VI) was missed by 16 mm/s when it was left out of the fit. We haven't compared this nucleus's calculated couplings with measured ones.", "Spin–orbit coupling is left out, which can move the gradients at and beside Np. In our tests it moved some heavy elements' by next to nothing, and Bi's in Bi₂Se₃ by over half.", "The gradients are those of the magnetic state, whose order, uneven filling of the orbitals or slight distortion can give a site a gradient or an asymmetry that the structure's symmetry forbids.", "The remaining notes are on the crystal's structure and ground state.", "A partly filled 5f shell has several states in r²SCAN, and a calculation can end in one that is up to 0.1 eV per atom above the lowest, with another gap and another ranking of the magnetic orders.", "The ground state's moments on neptunium are the spins alone, without the orbital moments that spin–orbit coupling brings. The real moments on neptunium, and their order, may be quite different, or they may vanish.", "r²SCAN puts the filled 5f levels of neptunium too high and the empty ones too low, so the real gap may be much wider than r²SCAN's, as it was by 1.5 to 2 eV in our tests of three dioxides.", "With spin–orbit coupling a gap in r²SCAN+rVV10 is usually too narrow, so it needn't be nearer the real one than the gap without.", "r²SCAN+rVV10 can choose the wrong magnetic order, or give one to a crystal that really has none."], "caution": "The crystal's structure or ground state is in some doubt; see the notes after the results.", "values": {"sites": {"Np": {"isomer_shift_mm_per_s": -43, "quadrupole_coupling_mm_per_s": null}}}, "structure": {"cell": {"a": 4.201, "b": 9.259, "c": 5.26, "beta": 91.66}, "sites": [["Np", "2a", 0, 0, 0], ["Se", "2e", 0.4097, 0.25, 0.6718], ["O", "2e", 0.029, 0.25, 0.7792], ["O", "4f", -0.005, 0.596, 0.7136], ["O", "4f", 0.4902, 0.6036, 0.1428]], "relaxed_in": "r²SCAN+rVV10", "starting_structure": "a measured one from the Crystallography Open Database"}, "ground_state": {"method": "r²SCAN+rVV10", "program": "dft", "energy_above_hull_meV_per_atom": 0, "magnetic_order": "antiferromagnetic", "kind_of_order_is_decided_in_this_method": false}, "notes_on_the_results": {"notes": ["At Np the calculation gives a quadrupole coupling eQVzz of +207.74 mm/s, from Vzz = +106 towards a neighbouring O and η = 0.35, with Vzz in 10²¹ V/m².", "No quadrupole coupling is given as a value, since the f shell may be partly filled, and this calculation can't be relied on for which of its orbitals are filled.", "No hyperfine field is given, since at Np it usually comes mostly from the 5f electrons' orbital moment, which needs spin–orbit coupling.", "The remaining notes are on the crystal's structure and ground state.", "One compound that might be among its lowest competing phases, Np₃O₄(SeO₃)₃ (from the Materials Project, space group Pbca, with 152 atoms in its primitive cell), went uncalculated, so the energy above the hull may be too low.", "The magnetic order is undecided, since the lowest states are too close to rank with confidence.", "The gap depends on the order: in r²SCAN+rVV10 and on the same k-points, another state, with a net moment of 1.0 μB per formula unit, has a gap that is 0.10 eV narrower."]}, "run_times": {"this_property": ["r²SCAN+rVV10 single point with electric field gradients (28 atoms, 108 k-points, spin-polarised, 800 eV cutoff): 3.8 min on 16 vCPUs (AMD EPYC)."]}}